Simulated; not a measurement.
{"formula": "LaMg2PtGe", "space_group": "I4mm", "property": "electric field gradients and quadrupole couplings", "method": {"name": "r²SCAN", "program": "dft", "known_error": "These runs use's own PAW data, which differ from the ground state's."}, "notes": ["The gradients are for atoms at rest. Vzz is the tensor's principal value of largest size. A coupling is the size of eQVzz/h, for the isotope's tabulated quadrupole moment Q (Stone, IAEA, INDC(NDS)-0833, 2021).", "Spin–orbit coupling is left out, which can move the gradients at and beside Pt. In our tests it moved some heavy elements' by next to nothing, and Bi's in Bi₂Se₃ by over half.", "We haven't compared a gradient at Pt with measurement, so the known error doesn't cover it."], "caution": "Some of these results are doubtful; see the notes after them.", "structure": {"cell": {"a": 4.291, "c": 11.852}, "sites": [["La", "2a", 0, 0, 0], ["Mg", "4b", 0, 0.5, 0.2447], ["Pt", "2a", 0, 0, 0.381], ["Ge", "2a", 0, 0, 0.5949]], "relaxed_in": "r²SCAN", "starting_structure": "a calculated one from the Open Quantum Materials Database"}, "values": {"sites": {"La": {"Vzz_1e21_V_per_m2": 13.2, "asymmetry": 0.0, "isotope": "139La", "quadrupole_coupling_size_MHz": 65.6, "highest_NQR_line_MHz": 14.0}, "Mg": {"Vzz_1e21_V_per_m2": 0.97, "asymmetry": 0.35, "isotope": "25Mg", "quadrupole_coupling_size_MHz": 4.68, "highest_NQR_line_MHz": 1.37}, "Pt": {"Vzz_1e21_V_per_m2": -22.2, "asymmetry": 0.0, "Vzz_axis": "along c (towards a neighbouring Ge)"}, "Ge": {"Vzz_1e21_V_per_m2": 4.78, "asymmetry": 0.0, "isotope": "73Ge", "quadrupole_coupling_size_MHz": 22.6, "highest_NQR_line_MHz": 3.77}}}, "ground_state": {"method": "r²SCAN", "program": "dft", "energy_above_hull_meV_per_atom": 0, "magnetic_order": "none"}, "notes_on_the_results": {"notes": ["By Löwdin's projections in the DFT code, Pt's d orbitals hold 9.29 electrons, and dxy + dx²−y² − (dxz + dyz)/2 − dz² is +0.05, with z along the axis of Vzz. These counts move charge from anions to cations, so they compare only between sites with like neighbours, and to about 0.03 electron. A positive imbalance makes Vzz more positive, but uneven p orbitals, which aren't counted, often outweigh it.", "The gradient at Pt is what is left of large parts that cancel.", "At La, Mg and Ge, a coarser mesh of k-points may change the gradient by up to a quarter, or by 0.04 × 10²¹ V/m² where it is small."]}, "run_times": {"this_property": ["r²SCAN single point with electric field gradients (5 atoms, 4,000 k-points): 60 s on 4 vCPUs (Intel Xeon).", "r²SCAN single point with electric field gradients on a coarser k-mesh as a check (5 atoms, 1,728 k-points): 44 s on 4 vCPUs (Intel Xeon).", "r²SCAN single point (5 atoms, 864 k-points): 16 s on 4 vCPUs (AMD EPYC).", "Together these used 8.0 vCPU-minutes."]}}